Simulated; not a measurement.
{"formula": "Sb2Te3", "space_group": "C2/m", "property": "doping limits", "method": {"name": "r²SCAN+rVV10 supercells of the charged native defects, at one k-point, corrected for their size, and set against HSE06's band edges", "program": "VASP 6.6.1, with our DFT code for the band edges and the permittivity, and pydefect 0.10.1 for the correction", "known_error": "Where two crystals' limits differed by 0.75 eV or more, the one with the lower value had reached the higher measured carrier density in 26 of 26 p-type pairs, mostly against three oxides, and 36 of 47 n-type ones, and in wide gaps the limits can be too hopeful by 0.7 eV or more."}, "notes": ["A limit is the Fermi level at which the first of these native defects costs nothing, and says nothing of whether a dopant dissolves or is shallow.", "The remaining notes are on the crystal's structure and ground state.", "Without spin–orbit coupling, a narrow gap in r²SCAN+rVV10 of a compound of Sb, Te, Hg or Tl can be too wide as well as too narrow.", "With spin–orbit coupling a gap in r²SCAN+rVV10 is usually too narrow, so it needn't be nearer the real one than the gap without."], "caution": "Some of these results are doubtful; see the notes after them.", "values": {"host_band_gap_eV": 0.52, "p_type_limit_above_valence_band_eV": null, "n_type_limit_below_conduction_band_eV": 0.14, "growth_for_these_limits": "the only one that competing phases leave"}, "structure": {"cell": {"a": 15.457, "b": 4.247, "c": 10.175, "beta": 95.4}, "sites": [["Sb", "4i", 0.0185, 0, 0.2855], ["Sb", "4i", 0.2352, 0, 0.6837], ["Te", "4i", 0.1698, 0, 0.1454], ["Te", "4i", 0.3638, 0, 0.5035], ["Te", "4i", 0.427, 0, 0.1381]], "relaxed_in": "r²SCAN+rVV10", "starting_structure": "a calculated one from the Materials Project"}, "ground_state": {"method": "r²SCAN+rVV10", "program": "our DFT code", "energy_above_hull_meV_per_atom": 35, "magnetic_order": "none"}, "notes_on_the_results": {"notes": ["The limits are from vacancies of Sb and Te; interstitial Sb and Te; the antisites Te on Sb and Sb on Te. Net charges are in brackets, with any spin. With its electrons paired, each is taken at its usual charges. Unpaired electrons are tried where one of those states has a level for them. A listed state needn't be the defect's stable one anywhere in the gap, and at a high charge may include carriers that the host traps beside it. The supercell has 50 atoms, and its images lie 10.2 Å apart. There, at one mean-value k-point, away from Γ, VASP relaxed 27 defect structures with PBEsol, and then, with r²SCAN+rVV10, each defect's best at each charge that it held. A relaxation stops, often at its first step in the second functional, once it is predicted to gain under 4 meV more in the first or 8 meV in the second, and that gain is counted. One that runs out of steps may have up to 50 meV left. The size correction (after Kumagai and Oba) uses a static permittivity of 17 to 183 by axis, from our DFT code's perturbation theory with r²SCAN. That functional gives this crystal a direct gap of only 0.43 eV, so the permittivity is a rough one, from a coarse k-mesh that avoids the points of high symmetry.", "Aligned by the mean electrostatic potential, HSE06's valence-band top lies 0.12 eV below r²SCAN+rVV10's, and its conduction-band bottom 0.09 eV above r²SCAN+rVV10's, whose gap is 0.30 eV with the supercell's settings. These values leave out spin–orbit coupling, which narrows the ground state's gap by 0.11 eV. The chemical potentials are bounded by the crystal's competing phases, calculated in our DFT code with r²SCAN+rVV10 at 0 K. Any lower form of its own formula is ignored. These energies put the crystal 5 meV per atom above its competing phases of other formulas, which is within the functional's error, so it is taken as level with them, which narrows the chemical potentials' range or fixes them.", "p-type limit: not settled, since the whole cell rearranged around one form of interstitial Sb (5+), which might pin first. The structures that did settle put it at −0.18 eV or more, counted from the valence-band top into the gap. Only with the Fermi level at that value would interstitial Sb (3+) cost nothing. This is with chemical potentials, counted from the elements at 0 K, of −0.24 eV for Sb and 0.00 eV for Te, in equilibrium with elemental Te and solid Sb₈Te₉.", "In that growth, with the Fermi level at the valence-band top, the formation energies, in the order in which the donors would pin it, are 0.53 eV for interstitial Sb (3+), 0.20 eV for Te on Sb (+), 0.49 eV for the Te vacancy (2+), 1.69 eV for interstitial Sb (5+), 0.85 eV for interstitial Sb (2+, spin 1/2) and 0.91 eV for the Te vacancy (+, spin 1/2). Where a defect costs more at a greater charge, by these energies it never takes that charge with the Fermi level in the gap. Interstitial Sb (3+) has 6 Te at 2.98 to 3.01 Å and 2 Sb at 3.59 Å, and 2 Sb atoms have moved 0.7 Å away from it.", "n-type limit: 0.14 eV, counted from the conduction-band bottom into the gap. With the Fermi level there, the Sb vacancy (3−) costs nothing. By HSE06's edges that is too near the edge to tell whether n-type doping is hindered. This is in the same growth.", "In that growth, with the Fermi level at the conduction-band bottom, the formation energies, in the order in which the acceptors would pin it, are −0.43 eV for the Sb vacancy (3−), 0.18 eV for the Sb vacancy (2−, spin 1/2), 0.65 eV for the Te vacancy (2−), 0.57 eV for Sb on Te (−), 1.56 eV for interstitial Te (2−) and 1.43 eV for interstitial Te (−, spin 1/2). Where a defect costs more at a greater charge, by these energies it never takes that charge with the Fermi level in the gap. For a lower form of interstitial Te (2−) there is only a rough estimate from PBEsol, by which it would pin the Fermi level later. Around the Sb vacancy (3−), its 5 nearest Te (at first 2.85 to 3.42 Å away) move by up to 0.1 Å outwards and 0.7 Å inwards.", "Interstitial Sb (4+) is left out, since it doesn't hold that charge here, and takes electrons from the valence band or from distant atoms. Whether a defect holds a charge was tested only in PBEsol or r²SCAN, so a state that is left out might be held with the Fermi level between r²SCAN's band edge and HSE06's. A hole or an electron in a wide orbital that is made of a band's own states is taken to move with that band's edge from r²SCAN to HSE06. The formation energies above include that change, which is 0.12 eV for the Sb vacancy (2−, spin 1/2).", "The remaining notes are on the crystal's structure and ground state.", "The crystal lies 35 meV per atom above another structure of this formula, a measured one (COD 9007590) in space group R-3m, whose strongest bonds, judged by their lengths, form layers."]}, "run_times": {"this_property": ["Our DFT code, r²SCAN single point, 2 runs (10 atoms): 9 s (36 k-points) and 16 s (120 k-points) on 4 vCPUs (AMD EPYC).", "Our DFT code, r²SCAN single point with band energies, 4 runs (10 atoms, 81 k-points): from 7 s (bands at 68 k-points) to 13 s (bands at 132 k-points) on 16 vCPUs (AMD EPYC), summing to 39 s.", "Our DFT code, r²SCAN single point with band energies, 3 runs (10 atoms): from 7 s (60 k-points, bands at 4 k-points) to 18 s (81 k-points, bands at 30 k-points) on 4 vCPUs (AMD EPYC), summing to 38 s.", "Our DFT code, HSE06 single point with band energies (10 atoms, 60 k-points, bands at 11 k-points): 5.7 min on 16 vCPUs (AMD EPYC).", "Our DFT code, r²SCAN DFPT permittivity and Born charges with their ground state (10 atoms, 30 k-points): 2.9 min on 16 vCPUs (AMD EPYC).", "Our DFT code, r²SCAN DFPT Γ-point phonons with their ground state (10 atoms, 30 k-points): 6.9 min on 16 vCPUs (AMD EPYC).", "pydefect, finite-size charge corrections, 39 runs: 2 to 4 s each on 4 vCPUs, summing to 1.8 min.", "Its runs, timed or not, include those on the perfect crystal, and any on an element, but not those behind its hull of competing phases."]}}